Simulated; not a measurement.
{"formula": "Sc8P3OS4", "space_group": "R-3m", "property": "plasma frequency and Fermi velocity", "method": {"name": "r²SCAN", "program": "The DFT code and BoltzTraP2 26.3.1", "known_error": "In our tests on 28 metals, its plasma frequencies missed the measured ones by 13% in the median and were mostly too high, most of all in the magnets Fe and FeSn, at 1.7 and 2.6 times the measured."}, "notes": ["BoltzTraP2 interpolated the bands from 4237 irreducible k-points. The sums over the Fermi surface are at 300 K, without spin–orbit coupling. The plasma frequency is Drude's, unscreened. All electrons are taken to have one mean free path λ, which isn't calculated. Correlations that make electrons heavier are left out."], "structure": {"cell": {"a": 7.29, "c": 18.073}, "sites": [["Sc", "6c", 0, 0, 0.2469], ["Sc", "18h", 0.16, 0.84, 0.5765], ["P", "9d", 0.5, 0, 0.5], ["O", "3b", 0, 0, 0.5], ["S", "3a", 0, 0, 0], ["S", "9e", 0.5, 0, 0]], "relaxed_in": "r²SCAN", "starting_structure": "a calculated one from the Alexandria database"}, "values": {"plasma_frequency_eV": 3.74, "rms_fermi_velocity_1e5_m_per_s": 4.85, "resistivity_times_mean_free_path_1e-16_ohm_m2": 18.4, "lowest_plasma_frequency_eV": 3.27, "highest_plasma_frequency_eV": 3.96, "resistivity_times_mean_free_path_along_best_axis_1e-16_ohm_m2": 16.7, "resistivity_times_mean_free_path_along_worst_axis_1e-16_ohm_m2": 23.0}, "ground_state": {"method": "r²SCAN", "program": "dft", "energy_above_hull_meV_per_atom": 89, "magnetic_order": "none"}, "notes_on_the_results": {"notes": ["The plasma frequency is 3.96 eV in the ab plane and 3.27 along c, with a root mean square of 3.74. On their own k-mesh, these sums have 0.39 states per eV and atom at the Fermi level.", "The resistivity times λ is 16.7 × 10⁻¹⁶ Ω m² in the ab plane and 23.0 along c, with a harmonic mean of 18.4."]}, "run_times": {"this_property": ["r²SCAN single point with band energies, 13 runs (16 atoms, 196 k-points): from 9 s (bands at 40 k-points) to 2.4 min (bands at 1,413 k-points) on 16 vCPUs, summing to 11 min.", "BoltzTraP2, band interpolation and Boltzmann transport, 5 runs (16 atoms, 6 bands): from 3 s (40 irreducible k-points) to 16 s (1,469 irreducible k-points) on 4 vCPUs (AMD EPYC), summing to 33 s.", "BoltzTraP2, band interpolation and Boltzmann transport (16 atoms, 6 bands, 4,237 irreducible k-points): 74 s on 32 vCPUs (AMD EPYC).", "Together these used 3.5 vCPU-hours."]}}